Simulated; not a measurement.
{"formula": "Ta3C2", "space_group": "P-3m1", "property": "Bader charges", "method": {"name": "r²SCAN, with Bader's analysis of the density", "program": "our DFT code", "known_error": "In our tests on over 100 crystals, our DFT code's and VASP's mean charges of an element differed by 0.01 e in the median, and by about 0.3 e at most, in perchlorates, where our DFT code's match a calculation with all the electrons."}, "notes": ["Sites are numbered by element in the order of the structure's list, and are given only where an element's atoms differ by 0.05 e or more.", "A Bader charge is not an oxidation state: in a salt it's usually smaller, and in an alloy it also counts how the atoms share the space.", "Our own script averages the atoms' charges, and gives any maximum of the density on a bond between two like atoms of a non-metal or metalloid to those atoms.", "Electrons between the atoms, as in an electride, count as an atom's unless the density has a maximum there.", "The values leave out spin–orbit coupling."], "caution": "The crystal's structure or ground state is in some doubt; see the notes after the results.", "structure": {"cell": {"a": 3.126, "c": 30.157}, "sites": [["Ta", "2c", 0, 0, 0.1235], ["Ta", "2c", 0, 0, 0.2882], ["Ta", "2d", "1/3", "2/3", 0.0417], ["Ta", "2d", "1/3", "2/3", 0.2055], ["Ta", "2d", "1/3", "2/3", 0.459], ["Ta", "2d", "1/3", "2/3", 0.6235], ["C", "2c", 0, 0, 0.4191], ["C", "2d", "1/3", "2/3", 0.3323], ["C", "2d", "1/3", "2/3", 0.7544], ["C", "2d", "1/3", "2/3", 0.9165]], "relaxed_in": "r²SCAN", "starting_structure": "a calculated one from the Materials Project"}, "values": {"mean_charges_e": {"Ta": 1.34, "C": -2.01}, "charges_of_unlike_sites_e": {"Ta1": 1.12, "Ta2": 1.98, "Ta3": 0.99, "Ta4": 0.95, "Ta5": 1.02, "Ta6": 1.98, "C1": -2.02, "C2": -1.96, "C3": -2.01, "C4": -2.04}, "mean_basin_volumes_Å3": {"Ta": 13.8, "C": 11.2}}, "ground_state": {"method": "r²SCAN", "program": "our DFT code", "energy_above_hull_meV_per_atom": 24, "magnetic_order": "none"}, "notes_on_the_results": {"notes": ["The remaining notes are on the crystal's structure and ground state.", "Another structure of this formula, one from Alexandria in space group R-3m, lies 20 meV per atom below the crystal."]}, "run_times": {"this_property": ["Our DFT code, r²SCAN single point with Bader charges (20 atoms, 441 k-points): 28 s on 16 vCPUs (AMD EPYC)."]}}